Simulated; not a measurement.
{"formula": "K2Fe2Cl7", "space_group": "C2/m", "property": "magnetic ordering temperature, exchange couplings and magnons", "method": {"name": "r²SCAN+U+rVV10 (U = 2.5 eV on Fe) fit to collinear orders' energies, with a classical Monte Carlo", "program": "The DFT code and UppASD 6.0.2", "known_error": "On oxides and fluorides with a U it was mostly too low, and came within a quarter of the measured ordering temperature for 7 of 9 in our first test but only 1 of 11 in a second, where it gave 0.1 to 2 times the measured one, and it was far too high for a ferromagnetic iodide."}, "notes": ["The couplings are from the energies of collinear orders, with the relaxed crystal held. 19 runs were made, in cells of up to 22 atoms. The k-meshes have 27 to 54 points.", "The Curie–Weiss temperature is much rougher than an ordering temperature, and can have the wrong sign where couplings compete.", "With the same couplings, quantum spins S would have mean-field and Curie–Weiss temperatures (S + 1)/S times as large as these classical ones.", "With a U the couplings and magnons may still be too strong. Classical spins order too low, which can hide that in the temperature.", "The remaining notes are on the crystal's structure and ground state.", "In our tests on five chlorides and bromides, the gap in r²SCAN with a U was up to 1.5 eV too narrow.", "r²SCAN+U+rVV10 can choose the wrong magnetic order, or give one to a crystal that really has none."], "caution": "Some of these results are doubtful; see the notes after them.", "structure": {"cell": {"a": 9.529, "b": 11.173, "c": 6.544, "beta": 97.72}, "sites": [["K", "4g", 0, 0.2764, 0], ["Fe", "4i", 0.2424, 0, 0.4436], ["Cl", "2c", 0, 0, 0.5], ["Cl", "4i", 0.3682, 0, 0.7559], ["Cl", "8j", 0.2616, 0.1668, 0.2611]], "relaxed_in": "r²SCAN+U+rVV10 (U = 2.5 eV on Fe)", "starting_structure": "a calculated one from the Alexandria database"}, "values": {"neel_temperature_K": null}, "ground_state": {"method": "r²SCAN+U+rVV10", "program": "dft", "energy_above_hull_meV_per_atom": 98, "magnetic_order": "antiferromagnetic"}, "notes_on_the_results": {"notes": ["Those differ slightly, which adds to the error of any difference between the runs, and can by itself fail a check.", "The fit is too poor for any of the figures below to be given as a value. Such a misfit comes from couplings of more than two spins, from orbitals that are filled differently in different orders, or from longer couplings than could be fitted.", "They are fitted to E = −Σ J e·e over pairs of unit vectors, so a positive J favours parallel spins. There are 7 couplings, out to 8.1 Å, which take in those of longer bonds. Of the couplings, 6 are too small to tell from none, and taken as none. The fit misses the energies by 19 meV per spin, where those energies span 200 meV per spin. The spins are Fe 4.5 μB, by the orders' net moments.", "The chief couplings in meV, each with the first atom's number of such neighbours: Fe–Fe +177.0 (1 at 4.77 Å).", "All of one atom's couplings add up to: Fe +177 meV.", "In the model this order is stable against every small turn, so no spiral, canting or other order lies lower.", "In a classical Monte Carlo (UppASD) it is disordered even at a twenty-fifth of the 685 K of mean field, so no ordering temperature or magnons are given. Its couplings of over a twentieth of the strongest join the spins only into small groups. The Curie–Weiss temperature is +685 K for these classical spins."]}, "run_times": {"this_property": ["r²SCAN+U+rVV10 single point, 11 runs (spin-polarised): from 9 s (22 atoms, 30 k-points) to 35 s (22 atoms, 36 k-points) on 16 vCPUs, summing to 3.0 min.", "r²SCAN+U+rVV10 single point, 8 runs (spin-polarised): from 33 s (22 atoms, 30 k-points) to 30 min (22 atoms, 3×3×3 k-mesh) on 16 vCPUs, summing to 52 min.", "UppASD, classical Heisenberg Monte Carlo temperature scan with the model's ground state and spin waves (4 spins and 2 couplings per cell, supercells of some thousands of spins): 4 s on 16 vCPUs (Intel Xeon).", "Together these used 15 vCPU-hours."]}}